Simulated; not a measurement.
{"formula": "Ba2MnTeO6", "space_group": "Fm-3m", "property": "surface energy and band edges", "of": {"face": "(1 1 1)", "termination": "half a plane of Mn, with BaO3 at 1.24 Å beneath it as cut"}, "method": {"name": "r²SCAN+U (U = 1.7 eV on Mn) on a slab, with HSE06 for the band edges that are marked so", "program": "dft", "known_error": "Magnets with a gap are untested, and on ten faces of other crystals ionisation energies were on average 0.8 eV too low in r²SCAN and 0.4 eV off in HSE06, and up to 1.7 and 1.1 too low. No slab in those tests had a U."}, "notes": ["The slab was started in the crystal's magnetic order, and no other was tried at the face.", "The band edges are the crystal's own, and leave out the face's states in the gap.", "The moments are sizes, for each element's outermost atoms, however deep those lie. Each is within a sphere whose radius is about 0.4 of its atom's shortest bond, so a change in that bond at the face changes the value by that alone.", "The cut leaves half of one plane on each side, and a face that ends in a whole plane can have very different values.", "With a U, the d or f electrons at a face may have several states, and no other was sought.", "The slab is bare and stoichiometric. A learned potential (PET-OMat) chose its cut and starting positions, from which r²SCAN+U relaxed it, with its middle held. A reconstruction may have been missed.", "The values leave out spin–orbit coupling.", "The remaining notes are on the crystal's structure and ground state.", "In our tests on oxides of divalent Mn or Ni, the gap in r²SCAN with a U was mostly too narrow, by up to 1.8 eV.", "r²SCAN+U can choose the wrong magnetic order, or give one to a crystal that really has none."], "values": {"surface_energy_J_per_m2": 1.09, "ionisation_energy_eV": 3.42, "electron_affinity_eV": 1.86, "ionisation_energy_hse06_eV": 3.83, "electron_affinity_hse06_eV": 1.5, "gap_at_face_eV": 1.19, "empty_surface_states_below_conduction_bottom_eV": 0.37, "tensile_surface_stress_averaged_over_directions_N_per_m": -0.2, "outer_atoms_move_out_from_slab_middle_A": {"Mn": -0.44}, "moment_within_spheres_of_topmost_atoms_μB": {"Mn": 3.76}, "their_moment_within_spheres_in_the_crystal_μB": {"Mn": 4.22}}, "structure": {"cell": {"a": 8.233}, "sites": [["Ba", "8c", 0.25, 0.25, 0.25], ["Mn", "4a", 0, 0, 0], ["Te", "4b", 0.5, 0.5, 0.5], ["O", "24e", 0.264, 0, 0]], "relaxed_in": "r²SCAN+U (U = 1.7 eV on Mn)", "starting_structure": "a measured one from the Crystallography Open Database", "slab": {"atoms": 100, "thickness_A": 23.8, "surface_cell": {"a": 5.82, "b": 10.08, "gamma": 90.0}}}, "ground_state": {"method": "r²SCAN+U", "program": "dft", "energy_above_hull_meV_per_atom": 0, "magnetic_order": "antiferromagnetic"}, "notes_on_the_results": {"notes": ["The cut breaks 20.4 Ba–O (2.91 Å) and 10.2 Mn–O (2.17 to 2.18 Å) bonds per nm², for the two new faces together."]}, "run_times": {"this_property": ["The learned potential PET-OMat, first guess at the structure, which DFT may not use (20 atoms): 9 s on 4 vCPUs (AMD EPYC).", "The learned potential PET-OMat, screening and relaxations of candidate slabs, 4 runs: from 64 s (at most 96 atoms, 1 face) to 4.5 min (at most 200 atoms, 2 faces) on 16 vCPUs (AMD EPYC), summing to 10 min.", "r²SCAN+U relaxation in a fixed cell, 6 runs (spin-polarised, cell with vacuum): from 29 s (40 atoms, 9 k-points, 4 steps) to 2.5 min (100 atoms, 6 k-points, 5 steps) on 16 vCPUs (AMD EPYC), summing to 6.8 min.", "r²SCAN+U single point, 12 runs (spin-polarised): from 20 s (40 atoms, 9 k-points, cell with vacuum) to 2.1 min (60 atoms, 100 k-points, cell with vacuum) on 16 vCPUs (AMD EPYC), summing to 11 min.", "r²SCAN+U single point, 3 runs (20 atoms, spin-polarised): from 18 s to 29 s (both of those: 48 k-points) on 4 vCPUs (AMD EPYC), summing to 71 s.", "r²SCAN+U single point with band energies, 3 runs (spin-polarised, cell with vacuum): from 2.0 min (60 atoms, 12 k-points, bands at 22 k-points) to 6.6 min (100 atoms, 8 k-points, bands at 18 k-points) on 16 vCPUs (AMD EPYC), summing to 11 min.", "r²SCAN+U single point with band energies (20 atoms, 32 k-points, bands at 1 k-point, spin-polarised): 18 s on 4 vCPUs (AMD EPYC).", "HSE06 single point, 4 runs (spin-polarised): from 21 s (20 atoms, 32 k-points) to 3.6 min (60 atoms, 6 k-points, cell with vacuum) on 16 vCPUs (AMD EPYC), summing to 8.2 min.", "Together these used 13 vCPU-hours.", "These runs were for 4 cuts of its faces together."]}}